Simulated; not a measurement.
{"reaction": "[AlH2I]2 → 2 AlH2I", "what": "Splitting the dimer of dihydridoiodoaluminium, in the gas", "about": "Each species is calculated as one uncharged molecule in vacuum, in its lowest form found, whatever its form in a real solid, liquid or vapour. Molecules are chosen to fill series, and some have never been made.", "series": ["Splitting the dimer of MH2I, in the gas", "Splitting the dimer of AlIZ2, in the gas", "Splitting the dimer of AlH2Z, in the gas"], "method": {"program": "The DFT code, in Gaussian basis sets, with all electrons and scalar relativity (X2C).", "structures": "Shapes, conformers and spins were searched with the learned potential OrbMol-v2. The lowest few of each spin were then relaxed in PBE0-D3(BJ), which also gave the harmonic vibrations. That used x2c-TZVPPall on C and H, and the energies' basis on other atoms.", "energies": "Single points on those structures, each with a search for lower electronic states, in x2c-TZVPPall (quadruple zeta from K on) with added diffuse functions, and with no counterpoise correction. Open shells are unrestricted, and so is a singlet where that lowers it. Each species has the spin that is lowest in ωB97M-V, which is the main method. ωB97M(2) is a double hybrid.", "CCSD(T)": "On restricted Hartree–Fock orbitals, in x2c-TZVPPall, plus MP2's change on going to x2c-QZVPPall with added diffuse functions. Hf to Hg instead have cc-pwCVTZ-PP and cc-pwCVQZ-PP, with core potentials. The valence is correlated, with any shells just under it, and the rest is frozen. It isn't extrapolated to a complete basis.", "thermal_terms": "An ideal gas at 1 bar, of rigid rotors with PBE0-D3(BJ)'s unscaled harmonic vibrations. The entropy of modes under about 100 cm⁻¹ is damped by Grimme's formula. Only one conformer counts, so entropies and free energies of floppy molecules are rough. All the methods share these terms, and the spin–orbit shift.", "charges_and_bond_orders": "Intrinsic charges and spin populations come from the DFT code's own form of intrinsic atomic orbitals, and bond orders are Wiberg–Mayer indices in similar orbitals.", "spin_orbit_coupling": "Its shift is that of self-consistent two-component PBE0, in a triple-zeta basis with spin–orbit core potentials on heavy atoms. A light degenerate radical has its first-order lowering instead, and a free F, Cl or Br atom has its hydride's shift plus that lowering (an atom's from the DFT code's built-in PBE atom)."}, "check_against_measurements": "This reaction counts as unchecked, as the check had too few cases like it. On 20 measured enthalpies of splitting dimers (halides of Li, Na, K, Al, Ga, In, Sn and Fe, and Al2Me6), ωB97M-V is off by a mean of 5 kJ/mol (3.1%), and passes the marks that were set beforehand.", "check_of_the_search": "Of 139 random reactions that were searched again, with 2.5 times the effort and other random starts, 0 of 263 species and 2 of 32 saddles came out over 4 kJ/mol lower. The largest fall in a barrier was 41 kJ/mol (13%). The reaction enthalpies moved by a mean of 0.1 kJ/mol (0.04%). That leaves out 1 whose repeat hadn't ended.", "products_less_reactants": {"enthalpy_at_298_K_kJ_per_mol": {"ωB97M-V": 118.1, "PBE0-D3(BJ)": 133.3, "r²SCAN-D4": 133.7, "ωB97M(2)": 120.1, "CCSD(T)": 124.3}, "agreement": "The 5 values agree on its sign. They span 16 kJ/mol, or 13% of ωB97M-V's.", "its_parts_kJ_per_mol": {"ωB97M-V electronic energy": 129.1, "spin–orbit shift": 0.1, "PBE0-D3(BJ) zero-point energy": -13.1, "heating to 298 K": 2.1}, "PBE0-D3(BJ)_entropy_at_298_K_J_per_mol_K": 167, "ωB97M-V_Gibbs_energy_at_1_bar_kJ_per_mol": {"298 K": 68, "500 K": 32, "700 K": -4}, "D3(BJ)_dispersion's_part_of_PBE0's_value_kJ_per_mol": 11.0}, "ceilings_on_the_rate": {"method": "A rough ceiling, as no path was searched: the equilibrium constant, times the rate at which the two products would rejoin if every collision of hard spheres 5 Å across did so, and at most kT/h. A barrier to rejoining, a change of spin or the need to line up makes the real rate lower, perhaps by powers of ten. It's the forward rate alone, in the high-pressure limit, so a small molecule at a reactor's pressure can be far slower, and a surface far faster. The rates aren't checked against measurements, and an error of 10 kJ/mol changes one 8-fold at 300 °C. The methods share their entropies, whose error can be tenfold too, and isn't in the spread.", "200 °C": {"log10_of_the_rate_per_s": {"ωB97M-V": 5.3, "PBE0-D3(BJ)": 3.6, "r²SCAN-D4": 3.5, "ωB97M(2)": 5.0, "CCSD(T)": 4.6}, "spread_across_methods_in_powers_of_ten": 1.7, "in_ωB97M-V": {"set_by": "the products' parting", "ΔH_kJ_per_mol": 117, "log10_of_the_prefactor_of_exp(−ΔH/RT)_per_s": 18.2}}, "300 °C": {"log10_of_the_rate_per_s": {"ωB97M-V": 7.6, "PBE0-D3(BJ)": 6.2, "r²SCAN-D4": 6.2, "ωB97M(2)": 7.4, "CCSD(T)": 7.0}, "spread_across_methods_in_powers_of_ten": 1.4, "in_ωB97M-V": {"set_by": "the products' parting", "ΔH_kJ_per_mol": 117, "log10_of_the_prefactor_of_exp(−ΔH/RT)_per_s": 18.2}}, "400 °C": {"log10_of_the_rate_per_s": {"ωB97M-V": 9.2, "PBE0-D3(BJ)": 8.0, "r²SCAN-D4": 8.0, "ωB97M(2)": 9.1, "CCSD(T)": 8.7}, "spread_across_methods_in_powers_of_ten": 1.2, "in_ωB97M-V": {"set_by": "the products' parting", "ΔH_kJ_per_mol": 116, "log10_of_the_prefactor_of_exp(−ΔH/RT)_per_s": 18.2}}}, "species": [{"species": "[AlH2I]2", "name": "dihydridoiodoaluminium dimer", "formula": "H4Al2I2", "spin": "singlet", "starts_relaxed": {"by the learned potential": 48, "by DFT, until clearly higher": 6}, "in_PBE0-D3(BJ)": {"bonds_to_the_centre": [{"ligand": "H", "count": 2, "distances_Å": {"Al–H": 1.566}, "bond_order": 0.91, "relaxed_force_constant_N_per_m": 226, "ligand's_intrinsic_charge_e": -0.19}, {"ligand": "H", "count": 2, "binds": "bridging", "distances_Å": {"Al–H": [1.735, 1.737]}, "sum_of_those_bonds'_orders": 0.85, "ligand's_intrinsic_charge_e": -0.22}, {"ligand": "I", "count": 2, "distances_Å": {"Al–I": 2.47}, "bond_order": 1.09, "relaxed_force_constant_N_per_m": 170, "ligand's_intrinsic_charge_e": -0.2}], "angles_degrees": {"H–Al–H": [84, 112], "H–Al–I": [108, 126]}, "distance_between_the_centres_Å": 2.585, "bond_order_between_the_centres": 0.31, "centre's_charge_e": {"intrinsic": 0.61, "Bader": 2.24}, "dipole_moment_D": 0.01, "highest_filled_level_eV": -7.89, "orbital_gap_eV": 6.49, "zero_point_energy_kJ_per_mol": 85.6, "entropy_at_298_K_J_per_mol_K": 380, "strongest_harmonic_infrared_bands_[cm⁻¹,km/mol]": [[491, 268], [799, 453], [1314, 145], [1454, 1379], [1991, 182]], "atoms_Å": "Al 0.000 0.000 0.000; H -0.625 1.266 0.678; H 1.353 0.415 -1.004; I -1.237 -1.819 -1.124; Al 2.565 -0.320 0.001; H 3.184 -1.588 -0.677; H 1.210 -0.731 1.006; I 3.812 1.493 1.123"}}, {"species": "AlH2I", "name": "dihydridoiodoaluminium", "formula": "H2AlI", "spin": "singlet", "starts_relaxed": {"by the learned potential": 16, "by DFT, until clearly higher": 3}, "in_PBE0-D3(BJ)": {"bonds_to_the_centre": [{"ligand": "H", "count": 2, "distances_Å": {"Al–H": 1.575}, "bond_order": 0.9, "relaxed_force_constant_N_per_m": 219, "ligand's_intrinsic_charge_e": -0.22}, {"ligand": "I", "count": 1, "distances_Å": {"Al–I": 2.473}, "bond_order": 1.15, "relaxed_force_constant_N_per_m": 170, "ligand's_intrinsic_charge_e": -0.21}], "angles_degrees": {"H–Al–H": [125], "H–Al–I": [118]}, "centre's_charge_e": {"intrinsic": 0.65, "Bader": 2.2}, "dipole_moment_D": 1.02, "highest_filled_level_eV": -7.69, "orbital_gap_eV": 5.8, "zero_point_energy_kJ_per_mol": 36.2, "entropy_at_298_K_J_per_mol_K": 273, "strongest_harmonic_infrared_bands_[cm⁻¹,km/mol]": [[352, 35], [574, 148], [760, 349], [1946, 117], [1966, 181]], "atoms_Å": "Al 0.000 0.000 0.000; H 0.406 -1.007 -1.140; H -0.038 1.566 -0.163; I -0.622 -0.942 2.200"}}], "notes_on_the_results": {"remarks": ["The dimer is bridged by 2 H."]}, "run_times": ["search over shapes, conformers and spins, with the learned potential OrbMol-v2, 2 runs (4 to 8 atoms): 14 to 49 s each on 4 vCPUs (AMD EPYC).", "PBE0-D3(BJ) relaxations and vibrations, in the DFT code, 2 runs (4 to 8 atoms): 91 to 813 s each on 4 vCPUs (AMD EPYC).", "single points in four functionals, with PBE0's charges and bond orders, in the DFT code, 2 runs (4 to 8 atoms): 34 to 109 s each on 4 vCPUs (AMD EPYC).", "PBE0 single points without and with spin–orbit coupling, in the DFT code, 2 runs (4 to 8 atoms): 6 to 15 s each on 4 vCPUs (AMD EPYC).", "CCSD(T) in a triple-zeta basis, and MP2 in a quadruple-zeta one, in the DFT code (8 atoms): 33 s on 16 vCPUs (AMD EPYC).", "CCSD(T) in a triple-zeta basis, and MP2 in a quadruple-zeta one, in the DFT code (4 atoms): 12 s on 4 vCPUs (AMD EPYC)."]}